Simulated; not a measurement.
{"formula": "SrUTaO6", "space_group": "P-31c", "property": "effective masses", "method": {"name": "r²SCAN+U without spin–orbit coupling or phonons, as the bare bands' conductivity masses, averaged over each edge's carriers at 300 K", "program": "The DFT code and BoltzTraP2 26.3.1"}, "notes": ["A carrier's mass is the harmonic mean over directions.", "The distance to the next band is the least at one k-point, among the states within 0.1 eV of the edge.", "A density-of-states mass is that of one band with both spins which would hold as many carriers.", "The moments are held in their order, which a real crystal may have lost at 300 K. Another order, even of nearly the same energy, can halve or double a heavy mass.", "Values are capped at 50 mₑ. A heavier mass is only rough, and the interpolation's noise can make it far too light.", "These masses can depend strongly on the U, and with the same U two codes differed by a quarter in one of our tests. Real carriers in such a crystal may hop as small polarons, which are left out.", "In reality an actinide's 5f bands are much changed by spin–orbit coupling and by correlation, which are left out, so the figures for any edge that is made of them are only a rough guide.", "Coordinates of k are in the reciprocal axes of the conventional cell.", "The remaining notes are on the crystal's structure and ground state.", "The ground state's moments on uranium are the spins alone, without the orbital moments that spin–orbit coupling brings. The real moments on uranium, and their order, may be quite different, or they may vanish.", "In our tests on UO₂, CeO₂ and CeF₃, the gap in r²SCAN+U was about 1 to 3 eV too narrow (against the measured gaps in Chen and Kaltsoyannis, J. Phys. Chem. C 126, 11426, 2022; Lukens et al., Chemical Science, 2023; and Itoh et al., Journal of Luminescence, 2009).", "With spin–orbit coupling a gap in r²SCAN+U is usually too narrow, so it needn't be nearer the real one than the gap without.", "r²SCAN+U can choose the wrong magnetic order, or give one to a crystal that really has none."], "caution": "Some of these results are doubtful; see the notes after them.", "structure": {"cell": {"a": 5.603, "c": 10.299}, "sites": [["Sr", "2b", 0, 0, 0], ["U", "2c", "1/3", "2/3", 0.25], ["Ta", "2d", "2/3", "1/3", 0.25], ["O", "12i", 0.0209, 0.3827, 0.6449]], "relaxed_in": "r²SCAN+U (U = 1 eV on uranium)", "starting_structure": "a calculated one from the Alexandria database"}, "values": {"electron_mass_mₑ": 11, "electron_masses_by_direction_mₑ": {"in the ab plane": 8.1, "along c": "over 50"}, "electron_density_of_states_mass_mₑ": 16, "effective_density_of_conduction_states_at_300_K_per_cm3": 1.5e+21, "conduction_bottom_at": "near k = (0.37, 0, 0)", "distance_to_the_next_conduction_band_of_its_spin_eV": 0.0, "distance_to_the_conduction_bottom_of_the_other_spin_eV": 0.29, "hole_mass_mₑ": "over 50", "hole_masses_by_direction_mₑ": {"in the ab plane": "over 50", "along c": "over 50"}, "hole_density_of_states_mass_mₑ": 30, "effective_density_of_valence_states_at_300_K_per_cm3": 4.2e+21, "valence_top_at": "near k = (0.25, 0.25, 0.02)", "distance_to_the_next_valence_band_of_its_spin_eV": 0.0, "distance_to_the_valence_top_of_the_other_spin_eV": 1.33}, "ground_state": {"method": "r²SCAN+U", "program": "dft", "energy_above_hull_meV_per_atom": 48, "magnetic_order": "ferromagnetic", "kind_of_order_is_decided_in_this_method": false}, "notes_on_the_results": {"notes": ["Electrons, whose edge lies at a point near k = (0.37, 0, 0): 8.11 mₑ in the ab plane and 57 along c, with a harmonic mean of 11.4. Their density-of-states mass, that of one band with both spins which would hold as many carriers as all their valleys do, is 15.6 mₑ. At the edge's own wavevector, the next band of its spin lies 0.04 eV higher. Among the states within 0.1 eV of the edge, that vertical distance falls to zero. The other spin's edge lies about 0.29 eV higher.", "The valence band comes within 0.02 eV of its top at a point near k = (0.37, 0, 0) too.", "Holes, whose edge lies at a point near k = (0.25, 0.25, 0.02): 97 mₑ in the ab plane and 73 along c, with a harmonic mean of 87. Their band comes within 0.02 eV of that edge at a point near k = (0.37, 0, 0), where the gap counts as direct. Their density-of-states mass, that of one band with both spins which would hold as many carriers as all their valleys do, is 30.2 mₑ. At the edge's own wavevector, the next band of its spin lies 0.01 eV lower. Among the states within 0.1 eV of the edge, that vertical distance falls to zero. The other spin's edge lies about 1.33 eV lower.", "The remaining notes are on the crystal's structure and ground state.", "The magnetic order is undecided, since the lowest states are too close to rank with confidence."], "on_the_method": {"known_error": "We have no test on magnets or on bands as narrow as its electrons' and holes', whose masses depend strongly on the functional and the U, and whose real carriers often hop as small polarons."}}, "run_times": {"this_property": ["r²SCAN+U single point with band energies, 5 runs (18 atoms, 196 k-points, spin-polarised): from 21 s (bands at 35 k-points) to 2.3 min (bands at 320 k-points) on 16 vCPUs (Intel Xeon), summing to 5.9 min.", "BoltzTraP2, band interpolation and Boltzmann transport (18 atoms, 10 bands, 179 irreducible k-points): 6 s on 4 vCPUs (Intel Xeon).", "Together these used 95 vCPU-minutes."]}}